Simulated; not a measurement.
{"formula": "Li2CoBr4", "space_group": "P2/m", "property": "band gap", "method": {"name": "HSE06, without phonons or spin–orbit coupling", "program": "dft", "known_error": "In our tests on 44 magnetic insulators of 3d metals, HSE06 missed the measured gap, mostly an edge of absorption, by 0.7 eV on average, and was usually too wide."}, "notes": ["Whether the gap is direct is judged in the zone of the magnetic cell, which is twice as large as the crystal's primitive cell and folds its bands.", "Excitations within a partly filled d shell can absorb light far below this gap.", "The remaining notes are on the crystal's structure and ground state.", "r²SCAN+U can choose the wrong magnetic order, or give one to a crystal that really has none.", "With a U, an order of the d orbitals can distort a crystal far more than it really does."], "caution": "The crystal's structure or ground state is in some doubt; see the notes after the results.", "structure": {"cell": {"a": 6.671, "b": 3.819, "c": 6.712, "beta": 109.26}, "sites": [["Li", "1a", 0, 0, 0], ["Li", "1g", 0.5, 0, 0.5], ["Co", "1e", 0.5, 0.5, 0], ["Br", "2m", 0.2689, 0, 0.767], ["Br", "2n", 0.2601, 0.5, 0.24]], "relaxed_in": "r²SCAN+U (U = 2.3 eV on Co)", "starting_structure": "a calculated one, made by putting other elements into a structure from the Materials Project or the Crystallography Open Database and relaxing it with the learned potential PET-OMat"}, "values": {"band_gap_eV": 3.74, "gap_type": "indirect", "least_direct_gap_eV": 3.8, "sizes_of_the_largest_moments_within_atomic_spheres_μB": {"Co": 2.69}}, "ground_state": {"method": "r²SCAN+U", "program": "dft", "energy_above_hull_meV_per_atom": 6, "band_gap_eV": 2.82, "magnetic_order": "antiferromagnetic"}, "notes_on_the_results": {"notes": ["The remaining notes are on the crystal's structure and ground state.", "The crystal's structure is within 0.1 Å of space group Cmmm.", "The crystal's relaxation began in space group Cmmm with 7 atoms in the primitive cell, and didn't keep that symmetry.", "Learned potentials relaxed some other structures of this formula and put them higher, and DFT didn't calculate them, so one may still be lower."]}, "run_times": {"this_property": ["HSE06 single point with band energies (14 atoms, 30 k-points, bands at 8 k-points, spin-polarised): 72 s on 16 vCPUs (Intel Xeon)."]}}